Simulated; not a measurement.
{"material": "amorphous Sb₁₇Te₅₁Se₃₂", "family": "selector and phase-change alloys", "design": {"base": "Te", "second": "Sb", "second_percent": 17, "third": "Se", "third_percent": 32, "fourth": null, "fourth_percent": 0}, "nominal_atomic_percent": {"Sb": 17.0, "Se": 32.0, "Te": 51.0}, "method": "One cell of this glass, which learned potentials quenched from the melt and DFT then relaxed. One cell's values scatter about the glass's. The melts were cooled under a load, which was chosen to bring six trial glasses near their measured densities. So fast a quench leaves more disorder than a real glass has, and the composition may really crystallise or unmix. VASP then calculated the cells in r²SCAN+rVV10 at one k-point, without spin. A learned potential proposes how the ions follow a strain or a field, and directions in which it slides are pinned. That can leave one cell's modulus a fifth too high. The moduli are Voigt's averages, an upper bound. Neighbours are counted within 0.4 Å of the sum of their covalent radii but not across four-membered rings, and their means are over the atoms. The mean bond length averages each kind of bond's median. The formation energy is from the elements' crystals and molecules, with no correction. The electrons' responses are plain r²SCAN's. The spectrum is of independent electrons on a finer mesh, with the empty bands raised by HSE06's shift. Tauc's line is fitted where α is 100,000 to 400,000 per cm. The index is at 1550 nm, from that spectrum alone. The index leaves out the defects' absorption, below the Tauc gap or under 0.25 eV in r²SCAN. A nearly gapless cell's index can be a fifth from the others'.", "check_against_measurements": {"summary": "Against measurements on chalcogenide films and glasses, this method's mean error, and its root-mean-square error in a change, were: density 3% low and 4% (32 cases, and 1 with no value); Young's modulus 14% low and 20% (32 cases); index 7% high and 11% (18 cases); dielectric constant κ 4% high and 24% (8 cases, and 2 with no value); Tauc gap 22% low and 29% (27 cases). Over amorphous materials of all sorts, they were 1% high and 2% for 50 bond lengths, and 1% high and 13% for 53 coordination numbers. Between like materials the Tauc gap did no better than predicting no change. There were too few cases to judge dielectric constant κ. No formation energy or thermal conductivity was compared.", "properties": {"density": {"bar": "met", "least_change_taken_as_resolved": "10%"}, "Young's modulus": {"bar": "missed, with an error in a change of 20%, against a bar of 13% and 44% for predicting no change", "least_change_taken_as_resolved": "22%"}, "refractive index": {"bar": "missed, with an error in a change of 11%, against a bar of 3.5% and 22% for predicting no change", "least_change_taken_as_resolved": "13%"}, "mean bond length": {"bar": "missed, with an error in a change of 2.7% among films, against a bar of 2% and 22% for predicting no change", "least_change_taken_as_resolved": "4%"}, "mean coordination number": {"bar": "missed, with an error in a change of 13% (15% among films), against a bar of 10% and 69% for predicting no change", "least_change_taken_as_resolved": "17%"}}, "failed": {"Tauc gap, between like materials": "an error in a change of 29%, against a bar of 9% and 24% for predicting no change"}}, "atoms_in_the_cell": {"Sb": 16, "Se": 31, "Te": 49}, "density_g_per_cm3": 5.482, "youngs_modulus_gpa": 19.96, "mean_coordination": 2.396, "mean_bond_length_angstrom": 2.733, "formation_energy_ev_per_atom": 0.013, "bulk_modulus_gpa": 15.952, "shear_modulus_gpa": 7.728, "failures": [], "structure_from_the_learned_potential": {"cubic_cell_side_angstrom": 14.636, "positions_angstrom": {"Sb": [[4.672, 8.516, 9.786], [7.506, 10.381, 7.915], [14.419, 3.356, 14.182], [0.789, 6.992, 13.794], [9.611, 7.09, 2.221], [1.066, 8.964, 2.761], [6.301, 13.36, 10.45], [8.507, 11.211, 13.163], [9.491, 1.758, 7.709], [2.207, 10.654, 13.148], [10.646, 4.385, 10.106], [9.689, 5.198, 5.626], [0.854, 7.043, 6.36], [0.494, 5.242, 3.23], [6.221, 11.152, 1.441], [0.91, 9.061, 9.892]], "Se": [[10.184, 2.642, 5.37], [12.039, 2.326, 9.181], [13.908, 7.586, 4.22], [2.112, 6.724, 1.656], [3.005, 8.184, 12.914], [14.434, 10.06, 14.09], [7.27, 5.11, 3.08], [11.664, 12.387, 12.727], [2.835, 8.904, 4.687], [8.56, 4.095, 8.485], [12.938, 4.487, 12.062], [8.974, 13.752, 10.032], [13.939, 9.209, 7.892], [7.82, 13.861, 13.024], [13.996, 7.446, 11.244], [11.105, 5.314, 3.414], [2.489, 2.947, 7.273], [11.251, 13.988, 7.09], [2.432, 7.11, 9.008], [6.192, 8.511, 1.647], [9.231, 2.922, 11.837], [1.725, 4.682, 12.987], [8.91, 11.181, 1.098], [13.315, 5.321, 0.796], [2.527, 5.584, 4.933], [3.088, 13.119, 10.605], [6.589, 14.154, 0.38], [4.853, 14.181, 3.553], [6.869, 10.351, 10.419], [5.332, 8.932, 7.299], [5.983, 10.581, 13.556]], "Te": [[8.925, 8.632, 4.703], [11.158, 1.427, 12.503], [13.259, 0.924, 4.15], [5.659, 12.969, 7.6], [2.944, 0.803, 9.165], [13.99, 11.178, 4.689], [10.393, 7.941, 10.533], [12.856, 9.796, 12.075], [12.398, 12.576, 0.513], [2.925, 11.152, 1.186], [6.951, 2.624, 0.019], [13.984, 4.602, 6.557], [4.917, 5.122, 12.02], [3.809, 3.176, 1.066], [4.346, 4.433, 8.292], [8.809, 3.391, 1.94], [6.397, 5.416, 14.285], [3.725, 11.353, 4.58], [7.289, 0.103, 4.132], [1.346, 2.473, 2.059], [10.18, 14.035, 1.253], [0.445, 13.584, 3.574], [10.068, 11.415, 9.783], [6.234, 8.206, 4.152], [10.871, 13.843, 4.558], [14.213, 3.485, 10.129], [8.698, 7.718, 12.735], [0.069, 0.655, 12.155], [6.14, 4.67, 6.167], [5.994, 1.57, 9.977], [10.765, 6.274, 14.012], [1.9, 12.725, 6.292], [11.808, 6.094, 7.342], [8.251, 12.195, 4.619], [0.827, 13.758, 14.294], [11.638, 10.583, 3.347], [3.757, 1.868, 13.203], [0.288, 0.163, 8.166], [13.687, 13.423, 10.254], [11.867, 8.62, 1.333], [3.267, 11.453, 8.689], [11.504, 1.865, 0.562], [5.107, 3.195, 4.015], [3.566, 1.209, 5.305], [12.206, 11.591, 7.832], [8.889, 7.784, 8.224], [6.473, 6.277, 9.996], [3.75, 13.979, 14.347], [6.721, 1.042, 7.157]]}}, "structure_relaxed_by_dft": {"cubic_cell_side_angstrom": 14.776, "positions_angstrom": {"Sb": [[4.579, 8.312, 9.902], [7.461, 10.283, 7.942], [14.538, 3.255, 14.29], [0.541, 7.105, 14.082], [9.979, 7.235, 2.328], [1.091, 9.27, 2.844], [6.442, 13.384, 10.278], [8.431, 11.156, 13.276], [9.6, 1.851, 7.675], [2.2, 10.713, 13.215], [10.772, 4.322, 10.219], [10.02, 5.412, 5.857], [1.158, 7.395, 6.503], [0.709, 5.454, 3.439], [6.083, 11.004, 1.378], [0.972, 8.998, 10.059]], "Se": [[10.509, 2.868, 5.471], [12.076, 2.199, 9.219], [14.233, 7.677, 4.42], [2.052, 6.96, 1.673], [2.779, 8.187, 13.112], [14.527, 10.238, 14.091], [7.389, 5.395, 3.528], [11.602, 12.396, 12.741], [2.943, 9.161, 4.669], [8.724, 4.176, 8.498], [13.218, 4.341, 12.023], [9.125, 13.756, 10.09], [14.341, 9.358, 7.945], [7.698, 13.835, 13.08], [14.046, 7.491, 11.343], [11.436, 5.545, 3.649], [2.442, 2.827, 7.439], [11.155, 14.015, 7.128], [2.456, 6.886, 9.29], [6.199, 8.422, 1.743], [9.282, 2.662, 11.731], [1.655, 4.821, 13.194], [8.828, 11.265, 1.04], [13.403, 5.119, 0.91], [2.705, 5.665, 5.058], [3.139, 12.985, 10.477], [6.209, 14.063, 0.118], [4.836, 14.309, 3.508], [6.648, 10.744, 10.42], [5.358, 8.676, 7.427], [5.91, 10.496, 13.606]], "Te": [[9.169, 9.006, 4.672], [11.203, 1.305, 12.59], [13.463, 0.987, 4.328], [5.776, 13.098, 7.467], [2.835, 0.534, 9.227], [14.164, 11.375, 4.799], [10.322, 7.799, 10.814], [12.907, 9.822, 12.117], [12.341, 12.596, 0.353], [2.855, 11.332, 1.076], [6.701, 2.721, 0.532], [14.38, 4.992, 7.169], [5.252, 5.867, 12.96], [3.689, 3.908, 0.302], [4.451, 4.062, 8.642], [8.667, 3.476, 2.372], [7.665, 5.21, 14.139], [3.906, 11.634, 4.521], [7.235, 0.19, 4.055], [1.829, 2.542, 1.795], [10.218, 14.308, 1.269], [0.384, 13.753, 3.565], [10.1, 11.407, 9.78], [6.439, 8.533, 4.265], [10.908, 14.034, 4.574], [14.365, 2.964, 10.196], [8.845, 7.884, 13.194], [0.101, 0.519, 12.273], [6.365, 4.573, 5.819], [5.835, 1.94, 9.829], [11.29, 6.259, 14.313], [2.015, 12.801, 6.222], [12.06, 6.284, 7.757], [8.318, 12.446, 4.511], [14.631, 14.246, 0.088], [11.829, 10.779, 3.428], [4.412, 2.222, 12.754], [0.145, 0.122, 8.261], [13.726, 13.382, 10.246], [12.138, 8.787, 1.395], [3.432, 11.421, 8.445], [11.423, 1.931, 0.517], [4.748, 3.165, 4.022], [3.518, 1.234, 5.527], [12.301, 11.754, 7.98], [8.676, 7.7, 8.592], [6.389, 6.127, 10.382], [3.889, 14.522, 13.833], [6.855, 1.027, 6.996]]}}, "run_times": ["melt and quench on a learned NEP in LAMMPS, and an anneal on PET-MAD-S 1.6, 6 runs (96 to 104 atoms): 955 to 1,122 s each on 4 vCPUs (AMD EPYC).", "r²SCAN+rVV10 relaxation in VASP, 6 runs (96 to 104 atoms): 916 to 2,878 s each on 16 vCPUs (AMD EPYC, Intel Xeon).", "r²SCAN response to a field in VASP, with no result, 3 runs: 74 to 167 s each on 16 vCPUs (Intel Xeon).", "r²SCAN+rVV10 elastic constants in VASP, 6 runs (96 to 104 atoms): 1,002 to 1,657 s each on 16 vCPUs (AMD EPYC, Intel Xeon).", "HSE06 levels in VASP, 4 runs (96 to 104 atoms): 201 to 345 s each on 16 vCPUs (AMD EPYC, Intel Xeon).", "r²SCAN optical spectrum in VASP, 4 runs (96 to 104 atoms): 455 to 962 s each on 16 vCPUs (AMD EPYC, Intel Xeon).", "r²SCAN response to a field in VASP (104 atoms): 8,421 s on 16 vCPUs (AMD EPYC).", "r²SCAN+rVV10 force constants in VASP (104 atoms): 848 s on 16 vCPUs (AMD EPYC)."]}